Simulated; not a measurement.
{"formula": "Cs2Li2VTe4", "space_group": "C222", "property": "orbital make-up of the electronic states", "method": {"name": "r²SCAN+rVV10, with Löwdin's projections of the states", "program": "our DFT code", "known_error": "In our tests on 61 crystals, our DFT code and VASP agreed within 0.05 eV on a centre and 1 point on a share nine times in ten, but another choice of orbitals often changes a share by 10 to 60% of itself, and typically moves a centre by 0.1 eV, or by 0.3 for an early metal's d and 0.7 for a metal's p."}, "notes": ["Our DFT code projects the states on free atoms' orbitals, made orthogonal by Löwdin's method, and our own script averages over energy, so counts and shares are approximate.", "A shell's centre is the mean energy of the middle 80% of its filled states, over all its element's atoms, and its marks are the means around their 10% and 90% points. Its count includes its share of the bonds, so a formally empty shell has one too.", "Energies are from the Fermi level, and states are counted down to −17 eV. A shell may have gaps between its marks, so its centre is a mean and needn't be a level. Weight in a distant band can pull a mark far out, and the centre too.", "Densities of states are of both spins, and are converged to about 5%, except beside narrow peaks and in dips. Those at the Fermi level are averaged over about 0.1 eV, so beside a steep edge they take in its tail.", "The empty d shell of Cs isn't projected on, though those of Ca, Sr and Ba are. So the other atoms' figures take in part of that weight, and can read up to about a fifth higher than they would beside one of those three.", "The rest of the states lies in shells that aren't named, such as most elements' outer s, or in no orbital, as between the atoms. Most metals' empty p shells aren't projected on, so their neighbours' counts and shares take in part of that weight.", "These states are calculated without spin–orbit coupling, which would split Cs 5p and Te 5p.", "The remaining notes are on the crystal's structure and ground state.", "r²SCAN+rVV10 can give a metal moments that are too large, or that the real one lacks, and can choose the wrong order."], "caution": "The crystal's structure or ground state is in some doubt; see the notes after the results.", "values": {"filled_shells": {"Cs 5p": {"electrons_per_atom": 6.0, "centre_eV": -9.01, "lower_mark_eV": -9.2, "upper_mark_eV": -8.9}, "V 3d": {"electrons_per_atom": 3.8, "centre_eV": -2.04, "lower_mark_eV": -3.5, "upper_mark_eV": -0.4}, "Te 5s": {"electrons_per_atom": 1.8, "centre_eV": -10.74, "lower_mark_eV": -11.2, "upper_mark_eV": -9.8}, "Te 5p": {"electrons_per_atom": 4.9, "centre_eV": -2.17, "lower_mark_eV": -3.2, "upper_mark_eV": -1.1}}, "states_at_the_fermi_level_per_eV_per_atom": 0.17, "mean_states_per_eV_per_atom_in_ranges_from_the_fermi_level": {"−1.5 to 0 eV": 0.42, "−0.3 to 0 eV": 0.17, "0 to 0.3 eV": 0.2, "0 to 1.5 eV": 0.38}, "shares_at_the_fermi_level_percent": {"V 3d": 61, "Te 5p": 35, "the rest": 4}, "states_at_the_fermi_level_per_eV_per_atom_of_its_element": {"V 3d": 0.93, "Te 5s": 0.001, "Te 5p": 0.13}}, "structure": {"cell": {"a": 6.617, "b": 14.596, "c": 6.586}, "sites": [["Cs", "4k", 0.25, 0.25, 0.2676], ["Li", "2a", 0, 0, 0], ["Li", "2c", 0.5, 0, 0.5], ["V", "2b", 0, 0.5, 0], ["Te", "8l", 0.2279, 0.4003, 0.7743]], "relaxed_in": "r²SCAN+rVV10", "starting_structure": "a calculated one, made by putting other elements into a structure from the Materials Project or the Crystallography Open Database and relaxing it with the learned potential PET-OMat"}, "ground_state": {"method": "r²SCAN+rVV10", "program": "our DFT code", "energy_above_hull_meV_per_atom": 8, "magnetic_order": "ferromagnetic", "kind_of_order_is_decided_in_this_method": false}, "notes_on_the_results": {"notes": ["Within 1.5 eV of the Fermi level the density of states, per eV and atom and averaged over about 0.1 eV, is highest (0.98) at the upper end of that range. Within 1.5 eV of the Fermi level it is lowest (0.047) at +0.60 eV.", "The remaining notes are on the crystal's structure and ground state.", "The magnetic order is undecided, since the lowest states are too close to rank with confidence."]}, "run_times": {"this_property": ["Our DFT code, r²SCAN+rVV10 single point with density of states (9 atoms, 6×6×6 k-mesh, 1,210-point k-mesh for the density of states, spin-polarised): 3.4 min on 16 vCPUs (Intel Xeon)."]}}